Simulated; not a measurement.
{"formula": "RbK2Tl3Cl6", "space_group": "C2/m", "property": "refractive index and optical absorption", "method": {"name": "r²SCAN+rVV10 by independent particles, moved to HSE06's gap, without excitons, local fields, phonons or spin–orbit coupling", "program": "dft", "known_error": "In our tests on 54 crystals with direct gaps over 1.2 eV, it missed the refractive index measured below the gap by 3% on average, while Abbe numbers were about a quarter too high, and absorption near the edge was often only half the measured."}, "notes": ["If p, d or f levels of Tl form a band edge, spin–orbit coupling mixes them, which can shrink the spread between polarisations.", "The onsets share the error of HSE06's gap. In our tests on ten halides of Tl or Pb, HSE06 without spin–orbit coupling missed the measured gap by 0.3 eV on average, either way.", "In our tests on five halides of Tl or Pb, HSE06's gap with the coupling was 0.4 to 1.0 eV narrower than the measured one.", "Coordinates of k are in the reciprocal axes of the conventional cell.", "The remaining notes are on the crystal's structure and ground state.", "Without spin–orbit coupling, the gap in r²SCAN+rVV10 of a halide of Tl or Pb is typically about 10% too narrow.", "With spin–orbit coupling a gap in r²SCAN+rVV10 is usually too narrow, so it needn't be nearer the real one than the gap without."], "caution": "Some of these results are doubtful; see the notes after them.", "structure": {"cell": {"a": 19.613, "b": 4.476, "c": 9.025, "beta": 103.61}, "sites": [["Rb", "2a", 0, 0, 0], ["K", "4i", 0.3318, 0, 0.6632], ["Tl", "2c", 0, 0, 0.5], ["Tl", "4i", 0.3342, 0, 0.1681], ["Cl", "4i", 0.1692, 0, 0.58], ["Cl", "4i", 0.1704, 0, 0.0946], ["Cl", "4i", 0.4945, 0, 0.7443]], "relaxed_in": "r²SCAN+rVV10", "starting_structure": "a calculated one from the Alexandria database"}, "values": {"refractive_index_at_long_wavelengths": 1.8, "electronic_permittivity": 3.24, "refractive_index_at_589_nm": 1.84, "birefringence_at_long_wavelengths": 0.006, "birefringence_at_589_nm": 0.006, "abbe_number": 26, "onset_of_direct_absorption_at_1_per_μm_eV": 4.76, "onset_above_band_gap_eV": 0.16, "onset_of_direct_absorption_at_10_per_μm_eV": 5.26, "direct_absorption_at_589_nm_per_μm": 0, "efficiency_of_an_ideal_solar_cell_0.5_μm_thick_by_direct_absorption_percent": 0.0}, "ground_state": {"method": "r²SCAN+rVV10", "program": "dft", "energy_above_hull_meV_per_atom": 23, "magnetic_order": "none"}, "notes_on_the_results": {"notes": ["Every transition is moved up by 0.62 eV, which makes the least direct gap 4.60 eV, as in HSE06. That is also its band gap.", "The transition across r²SCAN+rVV10's least direct gap, at the zone-boundary point k = (1, 0, −0.5), is allowed: its Kane energy 2|p|²/m is 1.08 eV, as a mean over polarisations.", "Some polarisation reaches 1 per μm at 4.63 eV, and at 5.09 eV all of them do, a spread of 0.46 eV. The first polarisation lies at 34° from c and the last along b, 90° apart.", "Up to 12 eV, the mean ε₂, smoothed by 0.1 eV, has peaks of 2.5 at 5.6 eV, 6.4 at 6.8 eV and 2.9 at 9.3 eV.", "Spin–orbit coupling, which is left out, narrows the least direct gap by 0.18 eV, and may move the onsets by as much."]}, "run_times": {"this_property": ["HSE06 single point with band energies (12 atoms, 15 k-points, bands at 8 k-points): 33 s on 16 vCPUs (Intel Xeon).", "r²SCAN+rVV10 single point with independent-particle optics (12 atoms, 60 k-points, 121 bands, k·p interpolation between the k-points): 94 s on 4 vCPUs (Intel Xeon).", "r²SCAN+rVV10 single point with independent-particle optics (12 atoms, 60 k-points, 1 k-point for the optics, 32 empty bands): 53 s on 4 vCPUs (Intel Xeon).", "Together these used 19 vCPU-minutes."]}}